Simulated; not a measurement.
{"formula": "BPO4", "space_group": "I-4", "property": "point defect", "of": {"defect": "F on O's site"}, "method": {"name": "r²SCAN supercell at one k-point, searched from several starting structures in PBEsol, corrected for its size, and set against HSE06's band edges", "program": "VASP 6.6.1, with our DFT code for the band edges and the permittivity, and pydefect 0.10.1 for the correction", "known_error": "Twenty donors' levels were 0.15 eV from measured ones on average, but the seven deeper than 0.1 eV were 0.4 off and the worst 1.4; formation energies were 0.5 eV off for Schottky and Frenkel pairs, nearly all in halides, and a like calculation of neutral oxygen vacancies was 0.8 eV off."}, "notes": ["Charges from +1 to −1 were calculated, in a supercell of 78 atoms whose images lie 9.7 Å apart. There, at one mean-value k-point, away from Γ, VASP relaxed twelve defect structures with PBEsol, and then, with r²SCAN, the best at each charge that the defect held. A relaxation stops, often at its first step in the second functional, once it is predicted to gain under 4 meV more in the first or 8 meV in the second, and that gain is counted. One that runs out of steps may have up to 50 meV left. The size correction (after Kumagai and Oba) uses a static permittivity of 4.6 to 5.1 by axis.", "The remaining notes are on the crystal's structure and ground state.", "The gap in r²SCAN is typically 20 to 30% too narrow, by our tests."], "caution": "Some of these results are doubtful; see the notes after them.", "values": {"host_band_gap_eV": 9.52, "stable_charges": [1, -1], "transition_levels": [{"charges": "+1/-1", "above_valence_band_eV": 5.46, "below_conduction_band_eV": 4.06}], "formation_energy_with_fermi_level_at_valence_band_top_eV": {"+1": -3.16, "0": 2.5, "-1": 7.75}, "formation_energy_with_fermi_level_in_mid_gap_eV": 1.6, "growth_for_these_energies": {"favours_the_defect": "most", "chemical_potentials_from_elements_at_0_K_eV": {"F": -3.41, "O": -3.28}, "in_equilibrium_with": ["elemental P", "solid BF₃ from the Materials Project", "solid BPO₃F₂ from our own calculations"]}, "capture_of_a_carrier": {"charge_before": -1, "captures": "hole", "zero_phonon_line_eV": 5.25, "relaxation_energy_eV": 1.56, "mean_phonon_energy_meV": 93, "huang_rhys_factor": 16.7, "classical_barrier_to_nonradiative_capture_eV": 2.19, "emission_peak_if_radiative_eV": 3.7, "emission_width_at_300_K_eV": 0.92}}, "structure": {"cell": {"a": 4.351, "c": 6.66}, "sites": [["B", "2a", 0, 0, 0], ["P", "2c", 0, 0.5, 0.25], ["O", "8g", 0.1387, 0.2414, 0.1231]], "relaxed_in": "r²SCAN", "starting_structure": "a measured one from the Crystallography Open Database"}, "ground_state": {"method": "r²SCAN", "program": "our DFT code", "energy_above_hull_meV_per_atom": 0, "magnetic_order": "none"}, "notes_on_the_results": {"notes": ["Aligned by the mean electrostatic potential, HSE06's valence-band top lies 0.91 eV below r²SCAN's, and its conduction-band bottom 0.36 eV above r²SCAN's, whose gap is 8.25 eV with the supercell's settings. Unless it is said below, a deep level stays put while those edges move, so its depth changes by that edge's shift.", "The level (+1/−1) takes more than one electron at once (negative U), and there the charge 0 lies 0.20 eV higher.", "At a charge of +1, it has 1 P at 1.55 Å, where O had 1 B at 1.46 Å and 1 P at 1.53 Å (of which 1 B is now 2.20 Å away), and lies 0.3 Å off the site. At a charge of −1, it has 1 B at 1.35 Å, where O had 1 B at 1.46 Å and 1 P at 1.53 Å (of which 1 P is now 2.99 Å away), and lies 0.3 Å off the site, and one P atom has moved 1.2 Å away from the defect's site.", "At a charge of −1 the defect can capture a hole from the valence-band top, which frees 5.25 eV. The atoms then move, by 2.5 amu^½ Å in mass-weighted distance, and give 1.56 eV to phonons, so the emission peaks at 3.70 eV. Of that relaxation, 0.34 eV is the correction for the cell's size, mostly for the ions' polarisation beyond it. The motion and its forces are only those within the cell. By the forces that set off that motion, the phonons' mean energy is 93 meV, and so the Huang–Rhys factor is 17. That makes the band 0.90 eV wide at half its height in the cold, and 0.92 eV at 300 K. The two states' parabolas cross 2.2 eV up, which is the classical barrier to capture without light. Any error in HSE06's gap passes into these energies. This capture is at the level (0/−1), 5.25 eV above the valence-band top and 4.26 eV below the conduction-band bottom. That isn't among the levels above, since the state at a charge of 0 misses being stable by 0.20 eV where it comes nearest. In that state, with one unpaired electron and 48% of the atoms' spin on one P, it has 1 B at 1.37 Å, where O had 1 B at 1.46 Å and 1 P at 1.53 Å (of which 1 P is now 2.66 Å away), and one P atom has moved 0.9 Å away from the defect's site. Stiff modes rule the phonons' mean energy, so the Huang–Rhys factor is a lower bound. The hole is taken from its band's edge, though by this method it first traps itself in this crystal, by 1.01 eV, which would lower the zero-phonon line by as much. In our tests in GaN, this method's emission peaks were 0.15 to 0.9 eV too low.", "F₂ and O₂ are taken as no richer than at 1000 K and 1 bar, and all else is at 0 K. With the Fermi level less than 3.16 eV above the valence-band top, or less than 1.76 eV below the conduction-band bottom, its energy is below zero, so it would form until it had pushed the Fermi level back.", "Only the nearest neighbours are listed, so longer bonds may be left out. HSE06 often makes so wide a gap too narrow, by a few tenths of an eV or, in the widest, by over 2 eV, so levels may lie further from one edge or both than is given, and one just inside the true gap may be missed. The edges' error also passes into the formation energies of charged states, and of those with a shallow or localised carrier."]}, "run_times": {"this_property": ["Our DFT code, r²SCAN single point (6 atoms, 144 k-points): 3 s on 4 vCPUs (AMD EPYC).", "Our DFT code, HSE06 single point with band energies (6 atoms, 75 k-points, bands at 4 k-points): 16 s on 16 vCPUs (AMD EPYC).", "Our DFT code, r²SCAN single point with band energies (6 atoms, 7×7×7 k-mesh, bands at 4 k-points): 8 s on 4 vCPUs (AMD EPYC).", "Our DFT code, r²SCAN DFPT Γ-point phonons, permittivity and Born charges with their ground state (6 atoms, 144 k-points, further k-points of its own for the field's response): 12 s on 4 vCPUs (AMD EPYC).", "pydefect, finite-size charge corrections, 12 runs: 2 to 3 s each on 4 vCPUs (AMD EPYC), summing to 25 s.", "Its runs, timed or not, include those on the perfect crystal, and any on an element, but not those behind its hull of competing phases."]}}